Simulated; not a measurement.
{"formula": "Nb2V3Si4", "space_group": "P2_1/c", "property": "magnetic moments under pressure", "method": {"name": "r²SCAN, from cells of slightly less and more volume with the shape and atoms relaxed, at 0 K", "program": "dft", "known_error": "In our tests of r²SCAN on three strongly magnetic metals, the net moment's fall with pressure was within 12% of the measured one in two of them, but three times too small in YFe₂, and in 29 crystals whose d ln m/d ln V was 1 or more, another meta-GGA found no magnetic order in half, and typically differed by a factor of two in the rest."}, "caution": "The crystal's structure or ground state is in some doubt; see the notes after the results.", "structure": {"cell": {"a": 6.459, "b": 6.471, "c": 6.372, "beta": 109.54}, "sites": [["Nb", "4e", 0.3098, 0.1706, 0.44], ["V", "2a", 0, 0, 0], ["V", "4e", 0.2479, 0.6724, 0.2539], ["Si", "4e", 0.005, 0.1295, 0.6318], ["Si", "4e", 0.4234, 0.5407, 0.6458]], "relaxed_in": "r²SCAN", "starting_structure": "a calculated one from the Alexandria database"}, "values": {"log_moment_slope_with_log_volume": null, "hydrostatic_bulk_modulus_GPa": 198}, "ground_state": {"method": "r²SCAN", "program": "dft", "energy_above_hull_meV_per_atom": 0, "magnetic_order": "antiferromagnetic", "kind_of_order_is_decided_in_this_method": false}, "notes_on_the_results": {"notes": ["With 2% less and more volume (steps of 0.02 in ln V), and the shape and atoms relaxed, in the same magnetic order, the pressure changes by +4.16 and −3.76 GPa, which is a bulk modulus of 198 GPa. Each 1% of volume changes a by 0.33%, b by 0.36% and c by 0.30%, and the angles too.", "The moments are too weak for a slope, at 0.044 μB per atom. From the squeezed cell to the stretched one, the integral of the spin density's size is 0.000, 0.044 and 0.089 μB per atom.", "The remaining notes are on the crystal's structure and ground state.", "The magnetic order is undecided, since the lowest states are too close to rank with confidence. Only some starts reach its moments, and DFT often gives such a metal moments that the real one lacks, so this one's may not be real."]}, "run_times": {"this_property": ["r²SCAN relaxation in a fixed cell, 9 runs (36 atoms, 180 k-points, spin-polarised): from 2.2 min to 9.7 min (both of those: 3 steps) on 16 vCPUs (Intel Xeon), summing to 43 min."]}}